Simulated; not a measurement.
{"formula": "Na3TlF7", "space_group": "Cm", "property": "band gap", "method": {"name": "HSE06, without phonons or spin–orbit coupling", "program": "dft", "known_error": "In our tests HSE06 and r²SCAN disagreed on which magnets are half-metals, as on Co₂MnSi and Co₂FeSi, and we have no test of one spin's gap against measurement."}, "notes": ["HSE06 exaggerates a metal's splitting of the spins, and can make a half-metal of one that really has no such gap, or no moments.", "The calculation keeps the crystal's symmetry, so it could miss a gap that needs orbitals or charges to order, or atoms to pair.", "The remaining notes are on the crystal's structure and ground state.", "Without a U, r²SCAN can turn an insulating oxide or halide with moments into a metal.", "r²SCAN can give a metal moments that are too large, or that the real one lacks, and can choose the wrong order."], "caution": "The crystal's structure or ground state is in some doubt; see the notes after the results.", "structure": {"cell": {"a": 8.091, "b": 7.837, "c": 6.139, "beta": 130.03}, "sites": [["Na", "2a", 0, 0, 0], ["Na", "4b", 0.0016, 0.2756, 0.5658], ["Tl", "2a", 0.5658, 0, 0.1289], ["F", "2a", 0.3651, 0, 0.2427], ["F", "2a", 0.6785, 0, 0.8936], ["F", "2a", 0.8995, 0, 0.5309], ["F", "4b", 0.1205, 0.2303, 0.3047], ["F", "4b", 0.3625, 0.2076, 0.8075]], "relaxed_in": "r²SCAN", "starting_structure": "a calculated one from the Alexandria database"}, "values": {"band_gap_eV": 0.0, "gap_of_one_spin_eV": 5.69, "sizes_of_the_largest_moments_within_atomic_spheres_μB": {"F": 0.28}}, "ground_state": {"method": "r²SCAN", "program": "dft", "energy_above_hull_meV_per_atom": 47, "band_gap_eV": 0.0, "band_gap_with_spin_orbit_eV": 0.0, "magnetic_order": "ferromagnetic", "kind_of_order_is_decided_in_this_method": false}, "notes_on_the_results": {"notes": ["The bands touch, cross or nearly do, so any gap is under 0.05 eV.", "The band edges aren't followed once the gap has closed, so how far the bands overlap or have crossed is unknown.", "It is a half-metal in HSE06: the majority spin has a gap of 5.69 eV, with the Fermi level about 1.7 eV above the gap's lower edge.", "In r²SCAN it is a half-metal too.", "The remaining notes are on the crystal's structure and ground state.", "The magnetic order is undecided, since the lowest states are too close to rank with confidence."]}, "run_times": {"this_property": ["HSE06 single point with band energies (11 atoms, 5×5×5 k-mesh, bands at 9 k-points, spin-polarised): 1.9 min on 16 vCPUs (Intel Xeon)."]}}